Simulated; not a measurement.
{"formula": "SbSe2", "space_group": "Cmcm", "property": "orbital make-up of the electronic states", "method": {"name": "r²SCAN+rVV10, with Löwdin's projections of the states", "program": "our DFT code", "known_error": "In our tests on 61 crystals, our DFT code and VASP agreed within 0.05 eV on a centre and 1 point on a share nine times in ten, but another choice of orbitals often changes a share by 10 to 60% of itself, and typically moves a centre by 0.1 eV, or by 0.3 for an early metal's d and 0.7 for a metal's p."}, "notes": ["Our DFT code projects the states on free atoms' orbitals, made orthogonal by Löwdin's method, and our own script averages over energy, so counts and shares are approximate.", "A shell's centre is the mean energy of the middle 80% of its filled states, over all its element's atoms, and its marks are the means around their 10% and 90% points. Its count includes its share of the bonds, so a formally empty shell has one too.", "Energies are from the Fermi level, and states are counted down to −17 eV. A shell may have gaps between its marks, so its centre is a mean and needn't be a level. Weight in a distant band can pull a mark far out, and the centre too.", "Densities of states are of both spins, and are converged to about 5%, except beside narrow peaks and in dips. Those at the Fermi level are averaged over about 0.1 eV, so beside a steep edge they take in its tail.", "The rest of the states lies in shells that aren't named, such as most elements' outer s, or in no orbital, as between the atoms.", "These states are calculated without spin–orbit coupling, which would split Sb 5p and Se 4p."], "values": {"filled_shells": {"Sb 5s": {"electrons_per_atom": 1.9, "centre_eV": -8.73, "lower_mark_eV": -12.9, "upper_mark_eV": -1.5}, "Sb 5p": {"electrons_per_atom": 2.5, "centre_eV": null, "lower_mark_eV": null, "upper_mark_eV": -1.7}, "Se 4p": {"electrons_per_atom": 4.3, "centre_eV": -2.97, "lower_mark_eV": -6.3, "upper_mark_eV": -0.7}}, "states_at_the_fermi_level_per_eV_per_atom": 0.44, "mean_states_per_eV_per_atom_in_ranges_from_the_fermi_level": {"−1.5 to 0 eV": 0.57, "−0.3 to 0 eV": 0.55, "0 to 0.3 eV": 0.25, "0 to 1.5 eV": 0.22}, "shares_at_the_fermi_level_percent": {"Se 4p": 75, "Sb 5s": 14, "Sb 5p": 7, "the rest": 4}, "states_at_the_fermi_level_per_eV_per_atom_of_its_element": {"Sb 5s": 0.18, "Sb 5p": 0.096, "Se 4p": 0.5}}, "structure": {"cell": {"a": 3.987, "b": 13.931, "c": 5.563}, "sites": [["Sb", "4c", 0, 0.1622, 0.25], ["Se", "4c", 0, 0.5179, 0.25], ["Se", "4c", 0, 0.8153, 0.25]], "relaxed_in": "r²SCAN+rVV10", "starting_structure": "a calculated one from the Alexandria database"}, "ground_state": {"method": "r²SCAN+rVV10", "program": "our DFT code", "energy_above_hull_meV_per_atom": 93, "magnetic_order": "none"}, "notes_on_the_results": {"notes": ["Part of Sb 5p lies far down, among the s bands, which pull its lower mark down to −11.7 eV, and can pull its centre too, which comes out at −4.51 eV, so neither is given as a value.", "Within 1.5 eV of the Fermi level the density of states, per eV and atom and averaged over about 0.1 eV, is highest (0.72) at −1.30 eV. Within 1.5 eV of the Fermi level it is lowest (0.11) at +0.60 eV.", "The remaining notes are on the crystal's structure and ground state.", "The crystal lies 93 meV per atom above another structure of this formula, one built by analogy with a form of BiSe₂, in space group C2/m, whose strongest bonds, judged by their lengths, form layers."]}, "run_times": {"this_property": ["Our DFT code, r²SCAN+rVV10 single point with density of states (6 atoms, 567 k-points, 3,468-point k-mesh for the density of states): 26 s on 16 vCPUs (AMD EPYC)."]}}